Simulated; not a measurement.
{"material": "amorphous Ge₉Se₇₅S₁₆", "family": "infrared chalcogenide glasses", "design": {"base": "Se", "second": "Ge", "second_percent": 9, "third": "S", "third_percent": 16, "fourth": null, "fourth_percent": 0}, "nominal_atomic_percent": {"Ge": 9.0, "S": 16.0, "Se": 75.0}, "method": "One cell of this glass, which learned potentials quenched from the melt and DFT then relaxed. One cell's values scatter about the glass's. The melts were cooled under a load, which was chosen to bring six trial glasses near their measured densities. So fast a quench leaves more disorder than a real glass has, and the composition may really crystallise or unmix. VASP then calculated the cells in r²SCAN+rVV10 at one k-point, without spin. A learned potential proposes how the ions follow a strain or a field, and directions in which it slides are pinned. That can leave one cell's modulus a fifth too high. The moduli are Voigt's averages, an upper bound. Neighbours are counted within 0.4 Å of the sum of their covalent radii but not across four-membered rings, and their means are over the atoms. The mean bond length averages each kind of bond's median. The formation energy is from the elements' crystals and molecules, with no correction. The electrons' responses are plain r²SCAN's. The spectrum is of independent electrons on a finer mesh, with the empty bands raised by HSE06's shift. Tauc's line is fitted where α is 100,000 to 400,000 per cm. The index is at 1550 nm, from that spectrum alone. The index leaves out the defects' absorption, below the Tauc gap or under 0.25 eV in r²SCAN. A nearly gapless cell's index can be a fifth from the others'.", "check_against_measurements": {"summary": "Against measurements on chalcogenide films and glasses, this method's mean error, and its root-mean-square error in a change, were: density 3% low and 4% (32 cases, and 1 with no value); Young's modulus 14% low and 20% (32 cases); index 7% high and 11% (18 cases); dielectric constant κ 4% high and 24% (8 cases, and 2 with no value); Tauc gap 22% low and 29% (27 cases). Over amorphous materials of all sorts, they were 1% high and 2% for 50 bond lengths, and 1% high and 13% for 53 coordination numbers. Between like materials the Tauc gap did no better than predicting no change. There were too few cases to judge dielectric constant κ. No formation energy or thermal conductivity was compared.", "properties": {"density": {"bar": "met", "least_change_taken_as_resolved": "10%"}, "Young's modulus": {"bar": "missed, with an error in a change of 20%, against a bar of 13% and 44% for predicting no change", "least_change_taken_as_resolved": "22%"}, "refractive index": {"bar": "missed, with an error in a change of 11%, against a bar of 3.5% and 22% for predicting no change", "least_change_taken_as_resolved": "13%"}, "mean bond length": {"bar": "missed, with an error in a change of 2.7% among films, against a bar of 2% and 22% for predicting no change", "least_change_taken_as_resolved": "4%"}, "mean coordination number": {"bar": "missed, with an error in a change of 13% (15% among films), against a bar of 10% and 69% for predicting no change", "least_change_taken_as_resolved": "17%"}}, "failed": {"Tauc gap, between like materials": "an error in a change of 29%, against a bar of 9% and 24% for predicting no change"}}, "atoms_in_the_cell": {"Ge": 9, "S": 16, "Se": 75}, "density_g_per_cm3": 3.765, "youngs_modulus_gpa": 10.802, "mean_coordination": 2.18, "mean_bond_length_angstrom": 2.326, "formation_energy_ev_per_atom": 0.015, "static_dielectric_constant": 6.744, "refractive_index": 2.4, "tauc_gap_ev": 1.774, "bulk_modulus_gpa": 8.414, "shear_modulus_gpa": 4.2, "electronic_dielectric_constant": 5.771, "hse06_gap_between_levels_at_gamma_ev": 1.967, "failures": [], "structure_from_the_learned_potential": {"cubic_cell_side_angstrom": 14.523, "positions_angstrom": {"Ge": [[12.327, 11.867, 8.489], [10.206, 14.098, 6.923], [3.396, 12.782, 0.648], [10.397, 1.347, 4.157], [3.098, 1.174, 6.497], [7.555, 2.535, 11.535], [0.84, 0.994, 9.205], [0.849, 3.818, 6.852], [2.724, 9.393, 0.405]], "S": [[1.757, 5.084, 13.714], [1.328, 10.812, 13.861], [10.296, 10.968, 8.754], [5.076, 14.266, 0.631], [0.036, 4.012, 2.094], [9.529, 6.484, 7.537], [5.985, 6.24, 5.405], [9.036, 14.342, 5.045], [5.443, 10.753, 5.863], [5.365, 5.206, 0.29], [11.125, 11.63, 13.01], [2.667, 12.531, 5.158], [10.305, 7.471, 5.958], [5.176, 0.535, 5.943], [13.003, 13.08, 10.248], [2.748, 12.116, 13.123]], "Se": [[9.039, 2.537, 2.598], [6.526, 3.283, 0.573], [0.866, 6.279, 12.089], [4.602, 0.692, 2.593], [1.917, 10.986, 6.502], [9.199, 10.598, 13.209], [4.124, 10.775, 1.716], [9.095, 0.745, 11.015], [6.998, 11.795, 4.749], [8.1, 6.931, 11.835], [6.04, 12.448, 12.648], [11.713, 6.669, 12.28], [1.254, 5.051, 8.827], [6.156, 13.96, 10.83], [7.55, 4.073, 9.746], [13.568, 2.848, 0.545], [0.861, 7.8, 6.45], [1.419, 14.317, 5.503], [12.302, 8.734, 11.415], [9.26, 6.671, 4.138], [12.685, 8.021, 3.509], [3.042, 3.525, 12.812], [12.08, 0.59, 13.072], [1.506, 13.783, 1.756], [14.067, 1.881, 7.433], [11.934, 7.743, 1.33], [0.103, 2.066, 11.188], [6.414, 10.906, 9.325], [11.231, 2.778, 5.885], [8.561, 8.592, 10.243], [2.436, 1.406, 2.036], [5.644, 9.249, 12.654], [12.236, 11.285, 0.351], [3.93, 7.919, 13.462], [3.272, 6.831, 2.796], [10.433, 4.372, 2.035], [7.748, 7.631, 8.255], [13.724, 9.946, 8.358], [5.167, 12.003, 7.701], [1.439, 7.819, 1.609], [12.315, 13.111, 6.472], [6.246, 1.86, 7.383], [0.792, 9.563, 4.924], [7.601, 3.147, 5.945], [9.088, 12.857, 8.62], [6.148, 4.229, 4.497], [3.136, 7.143, 6.21], [3.166, 1.139, 8.882], [4.121, 8.307, 7.919], [10.606, 13.744, 1.578], [8.937, 10.676, 5.486], [0.581, 13.168, 9.552], [7.845, 12.318, 14.127], [2.824, 3.354, 5.649], [1.758, 1.561, 12.757], [12.164, 0.099, 3.14], [12.039, 8.463, 9.043], [3.743, 4.8, 1.768], [10.26, 1.786, 7.815], [5.427, 1.521, 11.669], [8.119, 3.859, 13.492], [9.946, 10.54, 3.316], [4.179, 6.784, 9.852], [12.159, 10.317, 3.929], [11.121, 1.898, 11.413], [9.346, 5.222, 10.812], [13.392, 5.234, 11.44], [3.631, 4.778, 8.96], [13.998, 5.017, 5.318], [10.297, 0.945, 0.1], [7.127, 7.587, 4.066], [13.635, 3.117, 3.977], [11.577, 4.061, 0.045], [13.31, 9.16, 0.066], [4.621, 9.883, 10.57]]}}, "structure_relaxed_by_dft": {"cubic_cell_side_angstrom": 14.623, "positions_angstrom": {"Ge": [[12.5, 11.958, 8.558], [10.482, 14.254, 6.949], [2.923, 12.748, 0.576], [10.549, 1.464, 4.171], [3.246, 1.135, 6.412], [7.467, 2.474, 11.83], [0.841, 0.998, 8.977], [1.036, 3.812, 6.652], [2.851, 9.27, 0.069]], "S": [[1.644, 4.993, 13.803], [1.454, 10.492, 13.357], [10.413, 11.194, 8.874], [4.271, 14.566, 0.551], [14.385, 4.42, 1.983], [9.768, 6.334, 7.785], [6.22, 6.139, 5.823], [9.3, 14.476, 5.061], [5.763, 10.837, 6.084], [4.783, 4.499, 0.163], [11.094, 11.803, 13.229], [2.999, 12.6, 5.081], [10.557, 7.451, 6.293], [5.32, 0.403, 5.95], [13.222, 13.177, 10.306], [2.478, 12.24, 13.043]], "Se": [[9.044, 2.583, 2.678], [6.406, 3.058, 0.716], [1.205, 6.236, 12.052], [3.4, 1.083, 2.256], [2.306, 11.069, 6.455], [9.138, 10.882, 13.657], [4.027, 10.821, 1.418], [8.849, 0.581, 11.302], [7.268, 11.863, 4.903], [8.321, 6.954, 12.097], [5.879, 12.633, 13.015], [12.133, 6.804, 12.398], [1.406, 4.986, 8.682], [5.949, 14.024, 11.114], [7.726, 4.027, 10.06], [13.373, 3.263, 0.443], [1.13, 7.91, 6.533], [1.626, 14.323, 5.407], [12.393, 8.973, 11.559], [9.458, 6.85, 4.448], [12.916, 8.089, 3.588], [2.583, 3.111, 13.081], [12.024, 0.813, 13.114], [0.977, 13.234, 1.877], [14.336, 1.84, 7.045], [11.95, 8.012, 1.485], [14.433, 2.242, 10.701], [6.704, 11.038, 9.535], [11.317, 2.983, 5.851], [8.83, 8.537, 10.425], [1.163, 0.951, 1.618], [5.915, 9.318, 12.781], [12.378, 11.513, 0.38], [4.375, 7.787, 13.548], [3.358, 6.891, 2.638], [10.24, 4.537, 2.117], [7.994, 7.468, 8.521], [13.85, 10.0, 8.386], [5.485, 12.143, 7.891], [1.534, 7.814, 1.434], [12.573, 13.222, 6.532], [6.365, 1.67, 7.449], [1.047, 9.651, 4.97], [7.803, 3.014, 6.14], [9.401, 13.184, 8.784], [6.432, 4.237, 4.72], [3.384, 7.195, 6.205], [3.196, 1.216, 8.805], [4.49, 8.3, 7.907], [10.769, 14.013, 1.571], [9.314, 10.902, 5.636], [0.661, 13.299, 9.523], [7.773, 12.693, 14.38], [3.015, 3.306, 5.469], [0.893, 1.541, 12.661], [12.355, 0.358, 3.059], [12.141, 8.629, 9.21], [3.524, 4.639, 1.972], [10.589, 1.848, 7.827], [5.273, 1.561, 11.801], [7.978, 3.815, 13.791], [10.385, 10.86, 3.487], [4.311, 6.778, 9.824], [12.528, 10.407, 4.223], [10.904, 1.728, 11.253], [9.501, 5.125, 11.195], [13.725, 5.511, 11.289], [3.784, 4.75, 8.927], [14.296, 5.214, 5.283], [10.312, 1.132, 0.126], [7.294, 7.673, 4.604], [13.561, 3.454, 3.895], [11.288, 4.323, 0.045], [13.344, 9.353, 0.144], [4.905, 9.863, 10.644]]}}, "run_times": ["melt and quench on a learned NEP in LAMMPS, and an anneal on PET-MAD-S 1.6, 6 runs (100 atoms): 706 to 990 s each on 4 vCPUs (AMD EPYC, Intel Xeon).", "r²SCAN+rVV10 relaxation in VASP, 6 runs (100 atoms): 595 to 2,080 s each on 16 vCPUs (AMD EPYC, Intel Xeon).", "r²SCAN response to a field in VASP, 4 runs (100 atoms): 1,638 to 2,418 s each on 16 vCPUs (AMD EPYC, Intel Xeon).", "r²SCAN+rVV10 force constants in VASP, 4 runs (100 atoms): 635 to 904 s each on 16 vCPUs (AMD EPYC, Intel Xeon).", "r²SCAN+rVV10 elastic constants in VASP, 6 runs (100 atoms): 849 to 1,435 s each on 16 vCPUs (AMD EPYC, Intel Xeon).", "HSE06 levels in VASP, 4 runs (100 atoms): 166 to 228 s each on 16 vCPUs (AMD EPYC, Intel Xeon).", "r²SCAN optical spectrum in VASP, 4 runs (100 atoms): 501 to 804 s each on 16 vCPUs (AMD EPYC, Intel Xeon)."]}